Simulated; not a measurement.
{"formula": "Zr4N5", "space_group": "I4/m", "property": "optical response and colour of a metal", "method": {"name": "r²SCAN", "program": "dft", "known_error": "In our tests on 21 metals, its reflectance near 633 nm missed the measured one by 4 percentage points in the median, but by 19 to 28 in copper, TiN and AuAl₂, and in an earlier test by 38 in VN."}, "notes": ["The spectrum is that of independent particles, without local fields or spin–orbit coupling. The free electrons' damping isn't calculated, but taken as 0.1 eV. The transitions between bands are smeared by 0.1 eV, and their lifetimes, which would smooth peaks and dips, are left out.", "A reflectance is a flat surface's at normal incidence, and the colour is that of its mirror reflection in daylight. They and ε are means over polarisations. The film is free-standing and has that mean ε, and the sunlight is AM1.5G. The sphere is far smaller than the wavelength, and a value for a range is a mean over photon energy.", "The lowest plasmon is taken as the first energy at which ε₁ rises through zero with an ε₂ under 2, or under 5 if that zero is sharp. The strongest peak of energy loss can lie far higher."], "caution": "The crystal's structure or ground state is in some doubt; see the notes after the results.", "values": {"unscreened_plasma_energy_of_free_electrons_eV": 3.46, "least_unscreened_plasma_energy_over_polarisations_eV": 3.31, "polarisation_of_plasmon_and_onset": "along c", "lowest_plasmon_eV": 1.46, "interband_onset_eV": null, "width_of_clear_window_above_plasmon_eV": 0.61, "reflectance_percent": {"450 nm": 34, "550 nm": 27, "633 nm": 19, "650 nm": 18}, "permittivity_at_633_nm": {"ε1": 6.0, "ε2": 1.7}, "interband_ε2": {"0.5 eV": 25, "0.75 eV": 12, "1 eV": 3.9, "1.25 eV": 2.1, "1.5 eV": 2.1, "2 eV": 1.5, "3 eV": 7.1, "5 eV": 6.5}, "colour_CIELAB": {"L*": 58, "a*": -6, "b*": -11, "C*": 12}, "sunlight_absorbed_by_an_opaque_piece_percent": 64, "daylight_through_a_10_nm_film_percent": 65, "width_of_hyperbolic_range_eV": 0.0, "absorption_of_a_small_sphere_in_water_um2_per_um3": {"400 to 700 nm": 8.5, "700 to 1350 nm": 16}, "mean_interband_ε2_from_800_to_2500_nm": 7.4}, "structure": {"cell": {"a": 7.255, "c": 4.463}, "sites": [["Zr", "8h", 0.1025, 0.2894, 0], ["N", "2a", 0, 0, 0], ["N", "8h", 0.1814, 0.6106, 0]], "relaxed_in": "r²SCAN", "starting_structure": "a calculated one from the Alexandria database"}, "ground_state": {"method": "r²SCAN", "program": "dft", "energy_above_hull_meV_per_atom": 56, "magnetic_order": "none"}, "notes_on_the_results": {"notes": ["The free electrons' plasma energy is 3.46 eV (3.3 across c and 3.8 along c). The plasmon is given for light polarised along c, where the crystal conducts best. With the transitions between bands, the lowest plasmon lies at 1.46 eV, where that polarisation's ε₁ rises through zero and ε₂, with the free electrons' part, is 1.1. By axis, the lowest plasmons are: none under 8 eV (a zero at 1.26 eV is too damped) across c and 1.46 eV along c.", "Up to 8 eV, the mean ε₂ of the transitions between bands has a local peak of 8.0 at 2.8 eV. For light polarised along c, the ε₂ of the transitions between bands is already over 1 at 0.3 eV, the lowest energy that is looked at, so no onset is given. But it falls under 1 higher up. Counting only energies below 5 eV, it stays there longest from 1.31 eV, and that stretch ends at 2.07 eV. It stays under 1 from the plasmon up to 2.07 eV, which is a clear window of 0.61 eV.", "Between 0.5 and 5 eV, a small sphere of it in water absorbs with its most prominent peak at 1.29 eV, where its cross-section for each volume is 38 μm² per μm³ and ε is −3.4 + 1.7i for the polarisation that absorbs most. The sphere's plasmon needs ε₁ near −3.5 and a small ε₂.", "From 1.26 eV to 1.45 eV, ε₁ is negative for one polarisation and positive for another. But to count as hyperbolic it has to be larger in size than ε₂ in both, and no such range is 0.05 eV wide. Within that stretch it comes nearest at 1.41 eV, where ε is 2.0 + 3.3i across c and −0.86 + 1.2i along c.", "The remaining notes are on the crystal's structure and ground state.", "The crystal lies 56 meV per atom above another structure of this formula, one from OQMD in space group C2/m."]}, "run_times": {"this_property": ["r²SCAN single point with independent-particle optics (9 atoms, 500 k-points, 58 empty bands): 14 min on 4 vCPUs (AMD EPYC)."]}}